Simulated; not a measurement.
{"formula": "ScMg2Pt", "space_group": "F-43m", "property": "relaxed structure and formation energy", "method": {"name": "r²SCAN", "program": "dft", "known_error": "On alloys and other crystals with few anions or none in our tests, it missed measured formation enthalpies by 0.05 eV per atom and volumes by 1.5% on average. Its competing phases and elements may have used any of our builds. Put on one zero, their energies agreed within 0.13 meV per atom in nine of ten, but about one magnetic run in fifty ended in another state."}, "notes": ["A learned potential took the relaxation's first steps, and DFT finished it. No distortion of lower symmetry was looked for, except any that an order of spins or orbitals brings, so the crystal may be unstable against one.", "The values with spin–orbit coupling rest on a further run, with no atom moved. All the others leave it out.", "The hull is built from a list of measured and predicted phases of these elements, in the same method. Most of those were relaxed by a learned potential and then loosely by DFT, which in a few left the potential's cell as it was.", "In our tests the cohesive energies of 22 transition metals missed by 0.4 eV per atom on average, and a compound carries its elements' errors in proportion.", "The states at the Fermi level are averaged over about 0.1 eV.", "A label such as Mg1 counts that element's sites, in the structure's order.", "The formation energy is relative to hcp Sc (ferromagnetic in r²SCAN, unlike the real metal; the moments lower that metal by about 40 meV per Sc atom), hcp Mg and fcc Pt."], "structure": {"cell": {"a": 6.625}, "sites": [["Sc", "4a", 0, 0, 0], ["Mg", "4b", 0.5, 0.5, 0.5], ["Mg", "4c", 0.25, 0.25, 0.25], ["Pt", "4d", 0.75, 0.75, 0.75]], "relaxed_in": "r²SCAN", "before_relaxation": {"source": "a calculated one from the Open Quantum Materials Database", "space_group": "F-43m", "cell": {"a": 6.619}, "sites": [["Sc", "4a", 0, 0, 0], ["Mg", "4b", 0.5, 0.5, 0.5], ["Mg", "4c", 0.25, 0.25, 0.25], ["Pt", "4d", 0.75, 0.75, 0.75]]}}, "values": {"formation_energy_eV_per_atom": -0.639, "energy_above_hull_meV_per_atom": 75, "cohesive_energy_eV_per_atom": 3.92, "band_gap_eV": 0.0, "states_at_fermi_level_per_eV_per_atom": 0.68, "unenhanced_sommerfeld_coefficient_mJ_per_K2_per_mol_of_atoms": 1.61, "density_g_per_cm3": 6.59, "volume_Å3_per_atom": 18.17, "magnetic_order": "none", "formation_energy_with_spin_orbit_eV_per_atom": -0.633, "band_gap_with_spin_orbit_eV": 0.0, "states_at_fermi_level_with_spin_orbit_per_eV_per_atom": 0.66, "dimensions_of_bonding": 3, "is_polar": false, "nearest_neighbours_Å": {"Mg–Mg": 2.87, "Sc–Pt": 2.87}, "neighbours": {"Sc": "4 Pt at 2.87 Å and 10 Mg (4 at 2.87 and 6 at 3.31 Å)", "Mg1": "4 Mg at 2.87 Å, 4 Pt at 2.87 Å and 6 Sc at 3.31 Å", "Mg2": "4 Mg at 2.87 Å, 4 Sc at 2.87 Å and 6 Pt at 3.31 Å", "Pt": "4 Sc at 2.87 Å and 10 Mg (4 at 2.87 and 6 at 3.31 Å)"}, "lowest_mixture_of_other_formulas": [{"formula": "ScMgPt", "space_group": "Pnma", "share_of_atoms": 0.75, "formation_energy_eV_per_atom": -0.952, "structure_is_from": "our own calculations"}, {"formula": "Mg", "share_of_atoms": 0.25}], "energy_above_that_mixture_meV_per_atom": 75}, "notes_on_the_results": {"notes": ["Another structure of this formula, one from Alexandria in space group Cmcm, lies 56 meV per atom below the crystal. That structure has a formation energy of −0.695 eV per atom and 20.0 Å³ per atom, and is listed with 8 atoms in its primitive cell. On its own mesh of k-points, that structure's gap is zero in r²SCAN.", "No lower state came from starting with parallel or opposed spins."]}, "run_times": {"relaxation_and_ground_state": ["The learned potential PET-MAD, first guess at the structure, which DFT may not use (4 atoms): 13 s on 4 vCPUs (Intel Xeon).", "r²SCAN single point, 12 runs: from 4 s (4 atoms, 8×8×8 k-mesh, light settings) to 18 s (8 atoms, 256 k-points, spin-polarised, light settings) on 4 vCPUs (Intel Xeon), summing to 2.0 min.", "r²SCAN relaxation, 2 runs (4 atoms, 4 steps): 14 s (8×8×8 k-mesh) and 17 s (14×14×14 k-mesh) on 4 vCPUs (Intel Xeon).", "r²SCAN single point with band energies (4 atoms, 9×9×9 k-mesh, bands at 108 k-points): 6 s on 4 vCPUs (Intel Xeon).", "r²SCAN single point with density of states (4 atoms, 12×12×12 k-mesh): 9 s on 4 vCPUs (Intel Xeon).", "r²SCAN+SOC single point with density of states (4 atoms, 12×12×12 k-mesh): 12 s on 16 vCPUs (Intel Xeon).", "Together these used 15 vCPU-minutes."]}}